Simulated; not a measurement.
{"formula": "MoSe2", "space_group": "P6_3/mmc", "property": "the electronic and static permittivities, Born charges and optical vibrations at Γ", "method": {"name": "the dielectric response, starting from the crystal as relaxed in PBE+U (U = 4.38 eV on Mo)", "program": "our DFT code", "run_in": "PBE+U", "as_run": ["Our DFT code calculated the response to a field and the vibrations at Γ by perturbation theory in PBE+U, for the relaxed crystal."], "by_quantity": ["birefringence: PBE+U, of the electrons alone, at long wavelengths; in size", "refractive index: PBE+U, of the electrons alone, at long wavelengths"], "in_general": "Perturbation theory gives the electronic permittivity and, except in most magnets, the Born charges. Where it can't take the ground state's functional, another stands in. Harmonic vibrations give the ions' part. Against measurements, r²SCAN's electronic permittivity was typically 5% off (HSE06's 2%), at worst 31% high or 66% low, and the top frequency 3%. Across 120 crystals, r²SCAN's static permittivity was typically 4% off below 20, and 21% above. Our DFT code gives the electrons' response and force constants. A repeat uses VASP. Our own scripts take slopes where runs give only forces or Berry phases, impose symmetry and sum rules, find the modes, and apply Gonze and Lee's formulas.", "caveats": ["In our tests r²SCAN's ε∞ was 7% above measurement in GaAs, but 29% in Cu₂O, whose band edge has d states."]}, "notes": ["Our DFT code calculated the response to a field and the vibrations at Γ by perturbation theory in PBE+U, for the relaxed crystal."], "caution": "Some of these results are doubtful; see the notes after them.", "values": {"electronic_permittivity": 14.08, "static_permittivity": 14.7, "refractive_index": 3.753, "birefringence": 2.323, "lowest_optical_vibration_at_Γ_in_cm⁻¹": 5, "highest_vibration_at_Γ_without_the_longitudinal_shift_in_cm⁻¹": 343, "highest_vibration_at_Γ_with_the_longitudinal_shift_in_cm⁻¹": 343}, "structure": {"cell": {"a": 3.322, "c": 15.052}, "sites": [["Mo", "2c", "1/3", "2/3", 0.25], ["Se", "4f", "1/3", "2/3", 0.6393]], "relaxed_in": "PBE+U (U = 4.38 eV on Mo)", "starting_structure": "a calculated one from the Materials Project"}, "notes_on_the_results": {"notes": ["Electronic permittivity ε∞, with the ions held: 19.04 in the plane of a and b and 4.17 along c, with a mean of 14.08. Well below the gap and above the vibrations, the mean gives a refractive index of 3.753, and the birefringence is 2.323, with the lower index for a field along c. In PBE+U, whose gaps are usually too narrow, the least direct gap is only 1.19 eV, so the index and the figures that follow from it may be too large. In our tests r²SCAN's ε∞ was 7% above measurement in GaAs, but 29% in Cu₂O, whose band edge has d states.", "Born charges in e, as means over directions: Mo −1.65 (principal values −2.29, −2.29 and −0.36), Se +0.82 (principal values +0.18, +1.15 and +1.15).", "Static permittivity, with the ions free and the cell held: 19.9 in the plane of a and b and 4.18 along c, with a mean of 14.7. Of the 0.57 that the ions add to the mean, 0.57 comes from the vibration at 266 cm⁻¹ (kinetic energy 62% Mo and 38% Se). The polar vibrations' mean frequency, weighted by what each adds and taken over inverse squares, is 267 cm⁻¹.", "Optical vibrations at Γ, without the longitudinal shift, in cm⁻¹: 5 (×2), 8, 160 (×2), 160 (×2), 235, 235, 266* (×2), 267 (×2), 343*, 343. Those marked * are infrared-active. The lowest one's kinetic energy is 62% Se and 38% Mo, and the highest one's 62% Mo and 38% Se. With the field that a long polar wave brings, the highest frequency in any direction is 343 cm⁻¹.", "The lowest frequency is too near zero to tell whether the crystal would distort, since for such a vibration a real one under 20 cm⁻¹ can't be told from an imaginary one."], "on_the_method": {"caveats": ["In PBE+U, whose gaps are usually too narrow, the least direct gap is only 1.19 eV, so the index and the figures that follow from it may be too large.", "The lowest frequency is too near zero to tell whether the crystal would distort, since for such a vibration a real one under 20 cm⁻¹ can't be told from an imaginary one."]}}, "run_times": {"this_calculation": ["Our DFT code, PBE+U DFPT Γ-point phonons, permittivity and Born charges with their ground state (6 atoms, 200 k-points, 200-point k-mesh for the field's response in a reduced basis): 5.4 min on 4 vCPUs (Intel Xeon)."]}}